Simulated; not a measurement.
{"formula": "Na2PdH4", "space_group": "I4/mmm", "property": "electric field gradients and quadrupole couplings", "method": {"name": "r²SCAN", "program": "dft", "known_error": "In our tests on 74 crystals, 83 quadrupole couplings of various elements lay typically 10% from the measured ones, and within 25% four times in five, though small ones can be far off."}, "notes": ["The gradients are for atoms at rest. Vzz is the tensor's principal value of largest size. A coupling is the size of eQVzz/h, for the isotope's tabulated quadrupole moment Q (Stone, IAEA, INDC(NDS)-0833, 2021).", "Our tests had no ²H.", "The remaining notes are on the crystal's structure and ground state.", "The gap in r²SCAN is typically 20 to 30% too narrow, by our tests."], "structure": {"cell": {"a": 5.274, "c": 6.511}, "sites": [["Na", "4d", 0, 0.5, 0.25], ["Pd", "2a", 0, 0, 0], ["H", "8h", 0.22, 0.22, 0]], "relaxed_in": "r²SCAN", "starting_structure": "a calculated one from the Materials Project"}, "values": {"sites": {"Na": {"Vzz_1e21_V_per_m2": -0.29, "asymmetry": 0.0, "Vzz_axis": "along c", "isotope": "23Na", "quadrupole_coupling_size_MHz": 0.737, "highest_NQR_line_MHz": 0.369}, "Pd": {"Vzz_1e21_V_per_m2": null}, "H": {"Vzz_1e21_V_per_m2": 0.94, "asymmetry": 0.01, "isotope": "2H", "quadrupole_coupling_size_MHz": 0.065, "highest_NQR_line_MHz": 0.049}}}, "ground_state": {"method": "r²SCAN", "program": "dft", "energy_above_hull_meV_per_atom": 0, "magnetic_order": "none"}, "notes_on_the_results": {"notes": ["In 10²¹ V/m², Vzz comes out as +22.6 (asymmetry 0.00) at Pd. That isn't given as a value, since it's what is left of large parts that cancel, on which our codes have disagreed."]}, "run_times": {"this_property": ["r²SCAN single point with electric field gradients (7 atoms, 432 k-points): 4 s on 4 vCPUs (AMD EPYC)."]}}